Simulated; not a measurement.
{"formula": "Pb(OH)Cl", "space_group": "Pnma", "property": "electric field gradients and quadrupole couplings", "method": {"name": "r²SCAN", "program": "dft", "known_error": "In our tests on 74 crystals, 83 quadrupole couplings of various elements lay typically 10% from the measured ones, and within 25% four times in five, though small ones can be far off."}, "notes": ["The gradients are for atoms at rest. Vzz is the tensor's principal value of largest size. A coupling is the size of eQVzz/h, for the isotope's tabulated quadrupole moment Q (Stone, IAEA, INDC(NDS)-0833, 2021).", "Spin–orbit coupling is left out, which can move the gradients at and beside Pb. In our tests it moved some heavy elements' by next to nothing, and Bi's in Bi₂Se₃ by over half.", "We haven't compared a gradient at Pb with measurement, so the known error doesn't cover it.", "Our tests had no ²H. Where water or a CH₃, NH₃ or NH₄ group turns, a measured coupling is an average, and can be far smaller.", "The remaining notes are on the crystal's structure and ground state.", "The gap in r²SCAN is typically 20 to 30% too narrow, by our tests.", "With spin–orbit coupling a gap in r²SCAN is usually too narrow, so it needn't be nearer the real one than the gap without."], "values": {"sites": {"Pb": {"Vzz_1e21_V_per_m2": 17.2, "asymmetry": 0.63}, "O": {"Vzz_1e21_V_per_m2": 10.4, "asymmetry": 0.04, "isotope": "17O", "quadrupole_coupling_size_MHz": 6.46, "highest_NQR_line_MHz": 1.94}, "H": {"Vzz_1e21_V_per_m2": 4.34, "asymmetry": 0.01, "isotope": "2H", "quadrupole_coupling_size_MHz": 0.3, "highest_NQR_line_MHz": 0.225}, "Cl": {"Vzz_1e21_V_per_m2": 2.31, "asymmetry": 0.45, "Vzz_axis": "along c", "isotope": "35Cl", "quadrupole_coupling_size_MHz": 4.56, "highest_NQR_line_MHz": 2.35}}}, "structure": {"cell": {"a": 7.146, "b": 4.05, "c": 9.735}, "sites": [["Pb", "4c", 0.2056, 0.25, 0.0846], ["O", "4c", 0.3746, 0.25, 0.4594], ["H", "4c", 0.291, 0.25, 0.3814], ["Cl", "4c", 0.4371, 0.25, 0.8219]], "relaxed_in": "r²SCAN", "starting_structure": "a measured one from the Crystallography Open Database"}, "ground_state": {"method": "r²SCAN", "program": "dft", "energy_above_hull_meV_per_atom": 0, "magnetic_order": "none"}, "notes_on_the_results": {"notes": ["By Löwdin's projections, Cl's p orbital along the axis of Vzz holds 1.82 electrons, and the two across it 1.86 each on average. These counts move charge from anions to cations, so they compare only between sites with like neighbours, and to about 0.03 electron. In our tests an imbalance of under 0.2 electron followed the gradient poorly."]}, "run_times": {"this_property": ["r²SCAN single point with electric field gradients (16 atoms, 144 k-points): 13 s on 4 vCPUs (AMD EPYC).", "r²SCAN single point (16 atoms, 144 k-points): 17 s on 4 vCPUs (AMD EPYC).", "Together these used 2.0 vCPU-minutes."]}}